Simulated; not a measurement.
{"formula": "Ni2ZrTe3", "space_group": "P2_1/m", "property": "Bader charges", "method": {"name": "r²SCAN+rVV10, with Bader's analysis of the density", "program": "our DFT code", "known_error": "In our tests on over 100 crystals, our DFT code's and VASP's mean charges of an element differed by 0.01 e in the median, and by about 0.3 e at most, in perchlorates, where our DFT code's match a calculation with all the electrons."}, "notes": ["Sites are numbered by element in the order of the structure's list, and are given only where an element's atoms differ by 0.05 e or more.", "A Bader charge is not an oxidation state: in a salt it's usually smaller, and in an alloy it also counts how the atoms share the space.", "Our own script averages the atoms' charges, and gives any maximum of the density on a bond between two like atoms of a non-metal or metalloid to those atoms.", "Electrons between the atoms, as in an electride, count as an atom's unless the density has a maximum there.", "The values leave out spin–orbit coupling."], "caution": "The crystal's structure or ground state is in some doubt; see the notes after the results.", "values": {"mean_charges_e": {"Ni": -0.14, "Zr": 1.65, "Te": -0.45}, "charges_of_unlike_sites_e": {"Ni1": -0.27, "Ni2": -0.02, "Te1": -0.36, "Te2": -0.44, "Te3": -0.56}, "mean_basin_volumes_Å3": {"Ni": 13.8, "Zr": 14.3, "Te": 34.0}}, "structure": {"cell": {"a": 7.423, "b": 3.895, "c": 10.276, "beta": 104.68}, "sites": [["Ni", "2e", 0.0408, 0.25, 0.4294], ["Ni", "2e", 0.5882, 0.25, 0.0892], ["Zr", "2e", 0.2086, 0.25, 0.6973], ["Te", "2e", 0.5873, 0.25, 0.845], ["Te", "2e", 0.7359, 0.25, 0.5135], ["Te", "2e", 0.9506, 0.25, 0.1648]], "relaxed_in": "r²SCAN+rVV10", "starting_structure": "a calculated one, made by putting other elements into a structure from the Materials Project or the Crystallography Open Database and relaxing it with the learned potential PET-OMat"}, "ground_state": {"method": "r²SCAN+rVV10", "program": "our DFT code", "energy_above_hull_meV_per_atom": 22, "magnetic_order": "ferromagnetic", "kind_of_order_is_decided_in_this_method": false}, "notes_on_the_results": {"notes": ["The remaining notes are on the crystal's structure and ground state.", "The magnetic order is undecided, since the lowest states are too close to rank with confidence. DFT often gives a metal weak moments that the real one lacks, so this one's may not be real."]}, "run_times": {"this_property": ["Our DFT code, r²SCAN+rVV10 single point with Bader charges (12 atoms, 336 k-points, spin-polarised): 1.7 min on 16 vCPUs (AMD EPYC)."]}}